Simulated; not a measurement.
{"formula": "Al", "space_group": "P6_3/mmc", "property": "relaxed structure and formation energy", "method": {"name": "r²SCAN", "program": "dft", "known_error": "On elements in our tests, it missed measured volumes by 1.5% on average."}, "notes": ["A learned potential took the relaxation's first steps, and DFT finished it. No distortion of lower symmetry was looked for, except any that an order of spins or orbitals brings, so the crystal may be unstable against one.", "The hull is built from a list of measured and predicted phases of these elements, in the same method. Most of those were relaxed by a learned potential and then loosely by DFT, which in a few left the potential's cell as it was.", "The states at the Fermi level are averaged over about 0.1 eV.", "The formation energy is relative to fcc Al.", "The relaxed crystal is itself among the listed phases, one from the Materials Project."], "structure": {"cell": {"a": 2.818, "c": 4.658}, "sites": [["Al", "2c", "1/3", "2/3", 0.25]], "relaxed_in": "r²SCAN", "before_relaxation": {"source": "a calculated one from the Materials Cloud three-dimensional crystals database, as copied in the data set Massive Atomic Diversity", "space_group": "P6_3/mmc", "cell": {"a": 2.847, "c": 4.645}, "sites": [["Al", "2c", "1/3", "2/3", 0.25]]}}, "values": {"formation_energy_eV_per_atom": 0.039, "energy_above_hull_meV_per_atom": 39, "cohesive_energy_eV_per_atom": 3.55, "band_gap_eV": 0.0, "states_at_fermi_level_per_eV_per_atom": 0.39, "unenhanced_sommerfeld_coefficient_mJ_per_K2_per_mol_of_atoms": 0.91, "density_g_per_cm3": 2.8, "volume_Å3_per_atom": 16.01, "magnetic_order": "none", "dimensions_of_bonding": 3, "is_polar": false, "nearest_neighbours_Å": {"Al–Al": 2.82}, "neighbours": {"Al": "12 Al (6 at 2.82 and 6 at 2.84 Å) [anticuboctahedron]"}}, "measured": ["Measured on Al (face-centered cubic, Fm-3m): Sommerfeld coefficient 1.35 mJ/(K²·mol of atoms).", "Measured on Al (phase not stated): Sommerfeld coefficient 1.35 mJ/(K²·mol of atoms) (normal state in 300 Oe field, low-temperature specific heat).", "Measured on Al (phase not stated): Sommerfeld coefficient 1.35 mJ/(K²·mol of atoms) (low temperature, low-temperature heat capacity).", "Measured on Al (Fm-3m): band gap 0 eV (a metal, no gap).", "Measured on Al (phase not stated): band gap 0 eV (a metal, no gap).", "Measured on Al (Fm-3m): cohesive energy 326.4 kJ/mol, or 3.383 eV per atom (enthalpy of atomisation).", "Measured on Al (fcc, Fm-3m): cohesive energy 326 kJ/mol, or 3.38 eV per atom (heat of atomization).", "Measured on Al (Fm-3m): cohesive energy 329.7 kJ/mol (atomisation enthalpy at 298 K).", "Measured on Al (fcc, Fm-3m): density 2.7 g/cm³.", "Measured on Al (cubic, Fm-3m): density 2.7 g/cm³ (293 K).", "Measured on Al (Fm-3m): volume 16.60 Å³/atom (diffraction)."], "notes_on_the_results": {"notes": ["Another structure of this formula, a measured one (COD 9012002) in space group Fm-3m, lies 38 meV per atom below the crystal. That structure has a formation energy of 0.001 eV per atom and 15.9 Å³ per atom, and is listed with 1 atom in its primitive cell. On its own mesh of k-points, that structure's gap is zero in r²SCAN.", "No moments survive from a start with parallel spins."]}, "run_times": {"relaxation_and_ground_state": ["r²SCAN single point (2 atoms, 320 k-points, spin-polarised): 2 s on 4 vCPUs (AMD EPYC).", "r²SCAN relaxation, 2 runs (2 atoms): 3 s (3,564 k-points, 4 steps) and 11 s (7,406 k-points, 6 steps) on 4 vCPUs (AMD EPYC).", "r²SCAN single point with band energies (2 atoms, 1,764 k-points, bands at 468 k-points): 2 s on 4 vCPUs (AMD EPYC).", "Together these used 72 vCPU-seconds."]}}